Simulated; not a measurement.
{"formula": "CaPd3Bi2", "space_group": "C2/m", "property": "Bader charges", "method": {"name": "r²SCAN, with Bader's analysis of the density", "program": "our DFT code", "known_error": "In our tests on over 100 crystals, our DFT code's and VASP's mean charges of an element differed by 0.01 e in the median, and by about 0.3 e at most, in perchlorates, where our DFT code's match a calculation with all the electrons."}, "notes": ["Sites are numbered by element in the order of the structure's list, and are given only where an element's atoms differ by 0.05 e or more.", "A Bader charge is not an oxidation state: in a salt it's usually smaller, and in an alloy it also counts how the atoms share the space.", "Our own script averages the atoms' charges, and gives any maximum of the density on a bond between two like atoms of a non-metal or metalloid to those atoms.", "Electrons between the atoms, as in an electride, count as an atom's unless the density has a maximum there.", "The values leave out spin–orbit coupling."], "structure": {"cell": {"a": 16.87, "b": 4.753, "c": 6.655, "beta": 99.62}, "sites": [["Ca", "4i", 0.1198, 0, 0.1585], ["Pd", "4i", 0.0679, 0, 0.6491], ["Pd", "4i", 0.2959, 0, 0.1008], ["Pd", "4i", 0.3673, 0, 0.5094], ["Bi", "4i", 0.2304, 0, 0.6971], ["Bi", "4i", 0.4837, 0, 0.2303]], "relaxed_in": "r²SCAN", "starting_structure": "a calculated one from the Alexandria database"}, "values": {"mean_charges_e": {"Ca": 1.44, "Pd": -0.52, "Bi": 0.07}, "charges_of_unlike_sites_e": {"Pd1": -0.47, "Pd2": -0.56, "Pd3": -0.55, "Bi1": 0.21, "Bi2": -0.08}, "mean_basin_volumes_Å3": {"Ca": 14.8, "Pd": 21.2, "Bi": 26.6}}, "ground_state": {"method": "r²SCAN", "program": "our DFT code", "energy_above_hull_meV_per_atom": 19, "magnetic_order": "none"}, "run_times": {"this_property": ["Our DFT code, r²SCAN single point with Bader charges (12 atoms, 360 k-points): 24 s on 16 vCPUs (AMD EPYC)."]}}